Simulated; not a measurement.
{"formula": "CaAgAu2Ga2", "space_group": "P-3m1", "property": "electric field gradients and quadrupole couplings", "method": {"name": "r²SCAN", "program": "dft", "known_error": "These runs use's own PAW data, which differ from the ground state's."}, "notes": ["The gradients are for atoms at rest. Vzz is the tensor's principal value of largest size. A coupling is the size of eQVzz/h, for the isotope's tabulated quadrupole moment Q (Stone, IAEA, INDC(NDS)-0833, 2021).", "Spin–orbit coupling is left out, which can move the gradients at and beside Au. In our tests it moved some heavy elements' by next to nothing, and Bi's in Bi₂Se₃ by over half."], "caution": "Some of these results are doubtful; see the notes after them.", "values": {"sites": {"Ca": {"Vzz_1e21_V_per_m2": -0.51, "asymmetry": 0.0, "isotope": "43Ca", "quadrupole_coupling_size_MHz": 0.508, "highest_NQR_line_MHz": 0.109}, "Ag": {"Vzz_1e21_V_per_m2": 2.68, "asymmetry": 0.0}, "Au": {"Vzz_1e21_V_per_m2": 15.9, "asymmetry": 0.0, "Vzz_axis": "along c (towards a neighbouring Ga)", "isotope": "197Au", "quadrupole_coupling_size_MHz": 211, "highest_NQR_line_MHz": 105}, "Ga": {"Vzz_1e21_V_per_m2": 8.24, "asymmetry": 0.0, "isotope": "69Ga", "quadrupole_coupling_size_MHz": 34.1, "highest_NQR_line_MHz": 17.0}}}, "structure": {"cell": {"a": 4.463, "c": 6.825}, "sites": [["Ca", "1a", 0, 0, 0], ["Ag", "1b", 0, 0, 0.5], ["Au", "2d", "1/3", "2/3", 0.2865], ["Ga", "2d", "1/3", "2/3", 0.7053]], "relaxed_in": "r²SCAN", "starting_structure": "a calculated one from the Alexandria database"}, "ground_state": {"method": "r²SCAN", "program": "dft", "energy_above_hull_meV_per_atom": 18, "magnetic_order": "none"}, "notes_on_the_results": {"notes": ["By Löwdin's projections in the DFT code, Au's d orbitals hold 9.61 electrons, and dxy + dx²−y² − (dxz + dyz)/2 − dz² is −0.05, with z along the axis of Vzz. These counts move charge from anions to cations, so they compare only between sites with like neighbours, and to about 0.03 electron. A positive imbalance makes Vzz more positive, but uneven p orbitals, which aren't counted, often outweigh it.", "The gradient at Au is less sure than the known error says. Those of linear gold(I) were 11 to 38% too small, and those of square-planar gold(III) up to 1.9 mm/s off, most of all where the measured one is near zero.", "At Ca, Ag and Ga, a coarser mesh of k-points may change the gradient by up to a quarter, or by 0.04 × 10²¹ V/m² where it is small."]}, "run_times": {"this_property": ["r²SCAN single point with electric field gradients (6 atoms, 3,600 k-points): 42 s on 4 vCPUs (Intel Xeon).", "r²SCAN single point with electric field gradients on a coarser k-mesh as a check (6 atoms, 1,960 k-points): 46 s on 4 vCPUs (Intel Xeon).", "r²SCAN single point (6 atoms, 847 k-points): 19 s on 4 vCPUs (AMD EPYC).", "Together these used 7.1 vCPU-minutes."]}}